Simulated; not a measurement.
{"formula": "Ca2AuSb", "space_group": "Fm-3m", "property": "quasiparticle band gap", "method": {"name": "G₀W₀ from r²SCAN with the DFT code's correction for the incomplete basis, without phonons or spin–orbit coupling, but for the values that name the coupling", "program": "The DFT code, with the basis correction from", "known_error": "In our one test on a compound of Au, G₀W₀ from r²SCAN with the basis correction and the self-energy's diagonal alone lay 0.20 eV below one measured optical gap (8%), which an exciton can lower. Spin–orbit coupling was included in that test."}, "notes": ["For the gap with spin–orbit coupling, each band edge is moved as the coupling moves it in r²SCAN.", "The remaining notes are on the crystal's structure and ground state.", "The ground state's two gaps alone don't show whether spin–orbit coupling has inverted the bands."], "structure": {"cell": {"a": 7.446}, "sites": [["Ca", "8c", 0.25, 0.25, 0.25], ["Au", "4a", 0, 0, 0], ["Sb", "4b", 0.5, 0.5, 0.5]], "relaxed_in": "r²SCAN+rVV10", "starting_structure": "a calculated one from the Open Quantum Materials Database"}, "values": {"band_gap_eV": 0.57, "gap_type": "direct", "valence_top_at": "L", "conduction_bottom_at": "L", "least_direct_gap_eV": 0.57, "numerical_error_eV": 0.25, "quasiparticle_weight_at_valence_top": 0.74, "quasiparticle_weight_at_conduction_bottom": 0.75, "gap_between_the_same_states_in_r²SCAN_eV": 0.52, "gap_between_the_same_states_with_bare_exchange_eV": 3.5, "band_gap_with_spin_orbit_eV": 0.18, "least_direct_gap_with_spin_orbit_eV": 0.18}, "ground_state": {"method": "r²SCAN+rVV10", "program": "dft", "energy_above_hull_meV_per_atom": 43, "band_gap_eV": 0.48, "band_gap_with_spin_orbit_eV": 0.1, "magnetic_order": "none"}, "notes_on_the_results": {"notes": ["G₀W₀ starts from r²SCAN without rVV10, whose gap on this structure is 0.50 eV.", "On 128 k-points, with the screening and the empty bands cut off at 100 eV, G₀W₀'s gap is an unconverged 0.37 eV between the final edge states. Extrapolating the mesh, from 64 and 128 points, changes that by +0.03 eV. The DFT code's own correction for the incomplete basis, taken from two further runs on that finer mesh, one without it and one with it and with the program's own choice of bands and screening cutoff, changes it by +0.17 eV. The numerical error is about ±0.25 eV, mostly from the basis. The basis's share of that error isn't measured for this crystal, but is taken as 40% of the correction, and at least 0.25 eV.", "The compact d levels of Au converge very slowly with the basis in GW, so where they form a band edge, the gap rests on the DFT code's correction for that basis, and may be off by a few tenths of an eV. Its accuracy isn't established for Au, where the error may be larger.", "With the coupling, r²SCAN's least direct gap is 0.11 eV. Its bands are taken not to be inverted, since the states on the gap's two sides don't exchange their weights on the elements.", "The numerical error is as large as the gap with spin–orbit coupling or larger, so whether this method leaves a gap with the coupling is unsure.", "As is usual, this G₀W₀ takes only the self-energy's diagonal, and linearises the quasiparticle equation. The weights Z are from the runs without the basis correction.", "The DFT code gives the quasiparticle levels and their correction for the basis, and our own scripts extrapolate them in k-points and interpolate them onto a denser mesh of k-points.", "The remaining notes are on the crystal's structure and ground state.", "Another structure of this formula, one from our own calculations in space group P2_1/m, lies 42 meV per atom below the crystal."]}, "run_times": {"this_property": ["G₀W₀@r²SCAN quasiparticle energies with their ground state, 2 runs (4 atoms, 261 bands, 100 eV screening cutoff): 15 s (4×4×4 k-mesh) and 18 s (128 k-points) on 4 vCPUs (Intel Xeon).", "r²SCAN+rVV10 single point with band energies, 2 runs (4 atoms, 6×6×6 k-mesh): 5 s (bands at 1 k-point) and 6 s (bands at 9 k-points) on 4 vCPUs (Intel Xeon).", "G₀W₀@r²SCAN quasiparticle energies without the basis correction, with their ground state (4 atoms, 128 k-points, 261 bands, 100 eV screening cutoff): 24 s on 4 vCPUs (Intel Xeon).", "G₀W₀@r²SCAN quasiparticle energies with the basis correction, with their ground state (4 atoms, 128 k-points, 172 bands, 100 eV screening cutoff): 25 s on 4 vCPUs (Intel Xeon).", "r²SCAN single point, 2 runs (4 atoms): 5 s (5×5×5 k-mesh) and 6 s (7×7×7 k-mesh) on 4 vCPUs (AMD EPYC).", "r²SCAN single point with band energies, 4 runs (4 atoms, 6×6×6 k-mesh): from 6 s (bands at 18 k-points) to 7 s (bands at 21 k-points) on 4 vCPUs (AMD EPYC), summing to 26 s.", "r²SCAN+SOC single point with band energies (4 atoms, 5×5×5 k-mesh, with a search for the band edges over many further k-points): 5 s on 16 vCPUs (Intel Xeon).", "r²SCAN+SOC single point with band energies (4 atoms, 5×5×5 k-mesh, bands at 6 k-points): 8 s on 4 vCPUs (Intel Xeon).", "r²SCAN single point with band energies, 2 runs (4 atoms): 5 s (6×6×6 k-mesh, bands at 1 k-point) and 5 s (5×5×5 k-mesh, bands at 6 k-points) on 4 vCPUs (Intel Xeon).", "Together these used 11 vCPU-minutes."]}}